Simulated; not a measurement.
{"title": "Surface group's replacement, on hydroxylated hexagonal La₂O₃(0001), with 10.0 OH per nm²: HCOOH replaces a surface OH with O₂CH, releasing H₂O", "sort": "surface group's replacement", "process": "Steps of this sort occur in a surface's treatment before or during atomic layer deposition. These molecules and this surface are one of many combinations that were calculated for comparison, and need not be a working process.", "equation": "OH* + HCOOH → O₂CH* + H₂O", "notation": "A star marks what is bound to the surface.", "surface": "hydroxylated hexagonal La₂O₃(0001), with 10.0 OH per nm²", "molecules": ["HCOOH, formic acid", "H₂O, water"], "series": [{"series": "on several surfaces: HCOOH replaces a surface OH with O₂CH, releasing H₂O", "what_changes": "the surface", "here": "hydroxylated hexagonal La₂O₃(0001), with 10.0 OH per nm²"}, {"series": "on hydroxylated hexagonal La₂O₃(0001), with 10.0 OH per nm²: HY replaces a surface OH with Y, releasing H₂O", "what_changes": "the molecule HY", "here": "HCOOH"}], "method": {"slab": "The slab was cut from the bulk crystal, with 2 layers of five planes, of which the lowest is held. Water was split on it, at places that were sought with the learned potential PET-MAD and ranked in r²SCAN+rVV10. Its top layer is an oxyhydroxide, with one OH in twelve buried. Its back is bare and relaxed. The cell has r²SCAN+rVV10's own lattice constants. The ending has many forms. This is the lowest that a search found in this cell, and an adsorbate may bring about a lower one. For this record DFT relaxed all but the 45 held atoms of the slab's 108 (La₃₆H₁₂O₆₀), in a periodic cell of 11.79 by 11.79 Å at 120° (1.20 nm²) that is 30 Å high.", "dft": "Plane-wave PAW DFT in our DFT code, with a cutoff of 540 eV (around which the plane waves fade out), the Γ point alone, Gaussian smearing of 0.01 eV and a dipole correction. Each gas is one molecule in a box, at the same cutoff. Structures were converged on r²SCAN+rVV10's own forces, to 0.03 eV/Å unless a doubt says otherwise, by our optimiser, in which a learned potential only chooses the next point. Each energy is then a single point with a search for lower electronic states, magnetic ones included. The values in HSE06-D3(BJ), rev-vdW-DF2, RPBE and ωB97M-V are such single points on r²SCAN+rVV10's structures, and not those methods' own minima or saddles. RPBE has no dispersion term, so can put a state that dispersion binds, as it does a large adsorbed molecule, far too high.", "search": "Paths were searched with the potential PET-MAD (PET-MAD-S 1.6, learned from r²SCAN without spin), with D3(BJ) added. From 4 choices of reacting atoms it relaxed 224 poses with the bonds half made, tried to climb from 36 of them to saddles, and drove the bonds from 20 other starts, and found 20 paths, repeats included. The choices were of these sorts: in place of an OH bonded to two La, with the molecule's hydrogen going straight to the OH; in place of an OH bonded to two La, with the acid's other oxygen binding. A second learned potential made 155 further searches for saddles and relaxed 200 poses of the adsorbed gas. One of the lowest paths was then tried in DFT. A lower path, or another reaction altogether, may exist. Any barrier between the gas and the path's start wasn't searched for in DFT.", "zero_point_terms": "They are harmonic, from the vibrations of 9 atoms at and around the reacting bonds, with all the others held. Each is for r²SCAN+rVV10's own states, and needn't suit a method whose value is between others."}, "known_errors": ["This sort of step hasn't been checked against measurements. Where 17 of our saddles' energies from the gas were set against experiments, mostly for small molecules on silicon and metals, r²SCAN+rVV10 was off by 0.38 eV on average (70% of their mean size), and too low in 16. On the same structures the error was 0.30 eV (55%) in rev-vdW-DF2, 0.28 eV (51%) in RPBE.", "In 97 random steps of this kind, searched with one potential, a second search with twice the tries found a path more than 0.1 eV lower, or one with no barrier, in 16, where barriers averaged 0.9 eV. Three slower ones hadn't ended, and neither search can find a mechanism that wasn't among its routes.", "On our structures, mostly of non-metals, VASP's single points repeated 133 of r²SCAN+rVV10's barriers to 0.008 eV on average (1% of their mean size), and 159 reaction energies to 0.012 eV (1%). A finer k-mesh moved such values by under 0.01 eV on average (under 1%), and by 0.17 eV at most.", "Energies are electronic ones, extrapolated to no smearing, with no zero-point, thermal or entropy terms and no spin–orbit coupling. They hold for this slab and coverage, and the slab's size wasn't varied for this case."], "doubts": ["Some of these results are doubtful; see the notes after them."], "reacting_bonds": {"site_and_mechanism": "in place of an OH bonded to two La, with the acid's other oxygen binding", "bonds_to_form": ["H112–O101", "La80–O111"], "bonds_to_break": ["O109–H112"], "bonds_free_to_break_or_stay": ["La78–O101", "La80–O101"]}, "outcome": "No barrier was found along this path. DFT followed it downhill to the reacted state. It starts 0.46 eV below the reactants apart, with the gas's nearest atom 2.2 Å from one of the surface's. The path's largest rise is from the path's end to the products apart.", "values": [{"quantity": "barrier from the path's start to its end", "definition": "No saddle was found, in r²SCAN+rVV10. The other methods didn't test that.", "eV": {"r²SCAN+rVV10": 0.0}}, {"quantity": "largest rise", "definition": "Each method's own largest rise from one state to a later one, between the reactants and the products, among the states that it calculated. In r²SCAN+rVV10 it's from the path's end to the products apart.", "eV": {"r²SCAN+rVV10": 0.41, "HSE06-D3(BJ)": 0.4, "rev-vdW-DF2": 0.36, "RPBE": 0.09, "ωB97M-V": 0.26}, "agreement": "The slab's 4 methods with dispersion span 0.15 eV, or 37% of r²SCAN+rVV10's value.", "zero_point_term_to_add_eV": {"r²SCAN+rVV10": -0.11}}, {"quantity": "reaction energy", "definition": "The energy of the products apart less that of the reactants apart. It's negative where the step releases energy. The surface after was relaxed from this path's end, and may not be in its lowest form.", "eV": {"r²SCAN+rVV10": -0.93, "HSE06-D3(BJ)": -0.93, "rev-vdW-DF2": -0.81, "RPBE": -0.53, "ωB97M-V": -0.94}, "agreement": "The slab's 4 methods with dispersion agree on the sign, and span 0.13 eV, or 14% of r²SCAN+rVV10's value. RPBE, without dispersion, has the same sign as r²SCAN+rVV10.", "zero_point_term_to_add_eV": {"r²SCAN+rVV10": -0.06}}, {"quantity": "reaction energy to the lowest product found", "definition": "The same equation's energy, to the lowest product of a separate search over sites and conformers, which a learned potential proposed and DFT relaxed. No path to that product was calculated. This case's series take this value. Its route or site, before it relaxed: in place of an OH bonded to two La, with the molecule's hydrogen going straight to the OH. In it La78 is bonded to O84, O87, O90, O66, O93, O72, O69 and O109; La80 is bonded to O85, O84, O71, O89, O92, O109, O88 and O69; O109 is bonded to C110, La80 and La78.", "eV": {"r²SCAN+rVV10": -0.98, "HSE06-D3(BJ)": -1.01, "rev-vdW-DF2": -0.87, "RPBE": -0.57, "ωB97M-V": -1.0}, "agreement": "The slab's 4 methods with dispersion agree on the sign, and span 0.14 eV, or 14% of r²SCAN+rVV10's value. RPBE, without dispersion, has the same sign as r²SCAN+rVV10."}, {"quantity": "reaction energy before anything leaves", "definition": "The energy of the path's end less that of the reactants apart.", "eV": {"r²SCAN+rVV10": -1.33, "HSE06-D3(BJ)": -1.33, "rev-vdW-DF2": -1.18, "RPBE": -0.62, "ωB97M-V": -1.21}, "agreement": "The slab's 4 methods with dispersion agree on the sign, and span 0.15 eV, or 11% of r²SCAN+rVV10's value. RPBE, without dispersion, has the same sign as r²SCAN+rVV10.", "zero_point_term_to_add_eV": {"r²SCAN+rVV10": 0.05}}, {"quantity": "desorption energy of what leaves", "definition": "The energy of the products apart less that of the path's end. It includes the surface's relaxation afterwards, and no barrier to it was searched for.", "eV": {"r²SCAN+rVV10": 0.41, "HSE06-D3(BJ)": 0.4, "rev-vdW-DF2": 0.36, "RPBE": 0.09, "ωB97M-V": 0.26}, "agreement": "The slab's 4 methods with dispersion agree on the sign, and span 0.15 eV, or 37% of r²SCAN+rVV10's value. RPBE, without dispersion, has the same sign as r²SCAN+rVV10.", "zero_point_term_to_add_eV": {"r²SCAN+rVV10": -0.11}}], "states": {"about": "All of these are r²SCAN+rVV10's, unless a key names another method. An atom's number is its place in the cell, and a bonded neighbour is any atom within about 1.3 times the sum of the covalent radii, which at a saddle can be a mere contact. Energies count from the surface before the step, with any arriving gas far away. Stiff vibrations are the harmonic ones above 1300 cm⁻¹, of the atoms around the reacting bonds alone. A slab's gap and edges are those of the whole thin slab at its k-points, surface states and underside included, so they aren't the material's own. Where a molecule has no bound empty level, its LUMO is a state of its box. The dipole is the whole cell's, and is positive where its positive end is on top.", "in_order": [{"state": "the surface before the step", "is": "a minimum", "lengths_Å": {"La78–O101": 2.5, "La80–O101": 2.48}, "stiff_vibrations_per_cm": [3828], "bonded_neighbours_Å": {"La78": "8 O at 2.44 to 2.71", "La80": "8 O at 2.33 to 2.79", "O101": "H104 0.96, La80 2.48, La78 2.50"}, "bader_charges_e": {"La78": 2.17, "La80": 2.15, "O101": -1.28}, "gap_eV": {"r²SCAN+rVV10": 3.76, "HSE06-D3(BJ)": 4.39}, "band_edges_from_the_vacuum_eV": {"r²SCAN+rVV10": {"highest_filled": -4.61, "lowest_empty": -0.85}, "HSE06-D3(BJ)": {"highest_filled": -5.22, "lowest_empty": -0.83}}, "dipole_e_Å": 0.69}, {"state": "the arriving gas", "is": "a molecule of CH₂O₂", "lengths_Å": {"O109–H112": 0.97}, "stiff_vibrations_per_cm": [1303, 1405, 1809, 3031, 3708], "bonded_neighbours_Å": {"O109": "H112 0.97, C110 1.34", "O111": "C110 1.20", "H112": "O109 0.97"}, "bader_charges_e": {"O109": -1.15, "O111": -1.21, "H112": 0.59}, "homo_lumo_gap_eV": {"r²SCAN+rVV10": 6.06, "HSE06-D3(BJ)": 7.47}}, {"state": "the path's start", "is": "no minimum, but the point from which DFT's free relaxation began, as the potential's search placed it", "energy_eV": -0.46, "lengths_Å": {"H112–O101": 2.23, "La80–O111": 4.59, "O109–H112": 0.98, "La78–O101": 2.6, "La80–O101": 2.58}}, {"state": "the path's end", "is": "a minimum", "energy_eV": -1.33, "lengths_Å": {"H112–O101": 1.01, "La80–O111": 2.73, "O109–H112": 1.57, "La78–O101": 2.61, "La80–O101": 2.79}, "stiff_vibrations_per_cm": [1379, 1382, 1593, 1679, 2784, 2908, 3417], "bonded_neighbours_Å": {"La78": "8 O at 2.42 to 2.64", "La80": "O85 2.26, O84 2.33, O88 2.53, O89 2.62, O92 2.71, O111 2.73, O101 2.79, La62 4.20", "O101": "H104 0.98, H112 1.01, La78 2.61, La80 2.79", "O109": "C110 1.25", "O111": "C110 1.26, La80 2.73", "H112": "O101 1.01"}, "bader_charges_e": {"La78": 2.18, "La80": 2.15, "O101": -1.3, "O109": -1.27, "O111": -1.3, "H112": 0.65}, "gap_eV": {"r²SCAN+rVV10": 4.01, "HSE06-D3(BJ)": 4.69}, "dipole_e_Å": 0.37}, {"state": "the surface after the step", "is": "a minimum", "lengths_Å": {"La80–O111": 2.75}, "stiff_vibrations_per_cm": [1375, 1392, 1618, 2891], "bonded_neighbours_Å": {"La78": "8 O at 2.42 to 2.66", "La80": "9 O at 2.28 to 2.90, C110 3.15", "O109": "C110 1.26, La78 2.61, La80 2.86", "O111": "C110 1.25, La80 2.75"}, "bader_charges_e": {"La78": 2.17, "La80": 2.15, "O109": -1.31, "O111": -1.28}, "gap_eV": {"r²SCAN+rVV10": 3.85, "HSE06-D3(BJ)": 4.46}, "band_edges_from_the_vacuum_eV": {"r²SCAN+rVV10": {"highest_filled": -4.65, "lowest_empty": -0.8}, "HSE06-D3(BJ)": {"highest_filled": -5.26, "lowest_empty": -0.79}}, "dipole_e_Å": 0.63, "other_bonds_since_the_reactants": "La78–O109 and La80–O109 formed"}, {"state": "the leaving gas", "is": "a molecule of H₂O", "lengths_Å": {"H112–O101": 0.96}, "stiff_vibrations_per_cm": [1642, 3811, 3913], "bonded_neighbours_Å": {"O101": "H112 0.96, H104 0.96", "H112": "O101 0.96"}, "bader_charges_e": {"O101": -1.13, "H112": 0.57}, "homo_lumo_gap_eV": {"r²SCAN+rVV10": 7.22, "HSE06-D3(BJ)": 7.97}}]}, "structures": {"about": "Positions in Å of the reacting groups and the atoms that hold them, with the vacuum along +z. The slab is periodic in its plane, so two bonded atoms may be printed a cell apart. The minima and saddles are r²SCAN+rVV10's.", "the path's start": "La78 0.00 10.99 15.81; La80 -1.91 8.01 16.07; O101 -1.04 9.69 17.81; H104 -1.90 10.09 18.02; O109 -0.86 9.42 21.00; C110 -1.91 8.67 21.34; O111 -2.72 8.21 20.58; H112 -0.86 9.53 20.02; H113 -1.92 8.53 22.43", "the path's end": "La78 0.00 11.03 15.70; La80 -1.87 7.89 16.21; O101 -1.08 10.01 17.84; H104 -2.06 10.03 17.90; O109 -0.42 8.44 19.78; C110 -1.46 7.74 19.83; O111 -2.27 7.56 18.89; H112 -0.75 9.42 18.60; H113 -1.68 7.23 20.79"}, "notes_on_the_results": {"doubts": ["The old group bridged, but at the path's end O111 has no bond to La78. The new group takes that place only once the old one has gone, as the reaction energy includes."]}, "run_times": ["search for the step's paths with the learned potential PET-MAD and D3(BJ) (113 atoms): 4,257 s on 16 vCPUs (AMD EPYC).", "first guesses at the step's saddles with the learned potential PET-MAD and D3(BJ) (113 atoms): 472 s on 16 vCPUs (Intel Xeon).", "searches for saddles and their ends with a learned potential, and not DFT, 3 runs (113 atoms): 45 to 249 s each on one shared H100.", "turning groups about their bonds, with no energies: 3 s on 4 vCPUs (AMD EPYC).", "relaxations with a learned potential, and not DFT, 2 runs (110 to 113 atoms): 38 to 44 s each on one shared H100.", "checks of the proposed structures with the learned potential PET-MAD and D3(BJ), 2 runs (113 atoms): 78 to 445 s each on 8 vCPUs (AMD EPYC, Intel Xeon).", "r²SCAN+rVV10 relaxation in our DFT code, with the learned potential PET-MAD choosing the steps, 8 runs (108 to 113 atoms): 54 to 208 s each on 16 vCPUs (AMD EPYC, Intel Xeon).", "r²SCAN+rVV10 single point in our DFT code, with a search for lower electronic states, 10 runs (108 to 113 atoms): 65 to 381 s each on 16 vCPUs (AMD EPYC, AMD EPYC 9755, Intel Xeon).", "r²SCAN+rVV10 relaxation of a molecule in our DFT code, with the learned potential PET-MAD choosing the steps, 2 runs (3 to 5 atoms): 17 to 24 s each on 8 vCPUs (AMD EPYC).", "r²SCAN+rVV10 single point of a molecule in our DFT code, with a search for lower electronic states, 2 runs (3 to 5 atoms): 16 to 30 s each on 8 vCPUs (AMD EPYC).", "r²SCAN+rVV10 search for saddles and their ends in our DFT code, with the learned potential PET-MAD choosing the steps (113 atoms): 503 s on 16 vCPUs (Intel Xeon).", "search for the lowest product with the learned potential PET-MAD and D3(BJ) (113 atoms): 710 s on 16 vCPUs (Intel Xeon).", "rev-vdW-DF2 single point in our DFT code, with a search for lower electronic states, 2 runs (108 to 110 atoms): 65 to 99 s each on 16 vCPUs (AMD EPYC, Intel Xeon 6975P-C).", "RPBE single point in our DFT code, with a search for lower electronic states, 2 runs (108 to 110 atoms): 53 to 58 s each on 16 vCPUs (AMD EPYC).", "HSE06-D3(BJ) single point in our DFT code, with a search for lower electronic states (110 atoms): 26 s on one H100.", "ωB97M-V single point in our DFT code, with a search for lower electronic states (110 atoms): 39 s on one H100.", "rev-vdW-DF2 single point of a molecule in our DFT code, with a search for lower electronic states, 2 runs (3 to 5 atoms): 10 to 11 s each on 8 vCPUs (AMD EPYC, AMD EPYC 9755).", "RPBE single point of a molecule in our DFT code, with a search for lower electronic states, 2 runs (3 to 5 atoms): 5 to 7 s each on 8 vCPUs (AMD EPYC, AMD EPYC 9755).", "HSE06-D3(BJ) single point of a molecule in our DFT code, with a search for lower electronic states, 2 runs (3 to 5 atoms): 10 to 16 s each on 8 vCPUs (AMD EPYC, AMD EPYC 9755).", "ωB97M-V single point of a molecule in our DFT code, with a search for lower electronic states, 2 runs (3 to 5 atoms): 42 to 50 s each on 8 vCPUs (AMD EPYC, AMD EPYC 9755).", "HSE06-D3(BJ) single point in our DFT code, with a search for lower electronic states (108 atoms): 20 s on one H200.", "ωB97M-V single point in our DFT code, with a search for lower electronic states (108 atoms): 35 s on one H200.", "rev-vdW-DF2 single points on 2 structures in our DFT code, with a search for lower electronic states (113 atoms): 103 s on 16 vCPUs (AMD EPYC).", "RPBE single points on 2 structures in our DFT code, with a search for lower electronic states (113 atoms): 244 s on 16 vCPUs (Intel Xeon).", "HSE06-D3(BJ) single points on 2 structures in our DFT code, with a search for lower electronic states (113 atoms): 29 s on one H100.", "ωB97M-V single points on 2 structures in our DFT code, with a search for lower electronic states (113 atoms): 72 s on one H100.", "r²SCAN+rVV10 force constants by finite differences in our DFT code, 3 runs (108 to 113 atoms): 520 to 1,097 s each on 16 vCPUs (AMD EPYC, Intel Xeon).", "r²SCAN+rVV10 force constants by finite differences in our DFT code, 2 runs (3 to 5 atoms): 45 to 65 s each on 8 vCPUs (AMD EPYC, AMD EPYC 9755)."]}